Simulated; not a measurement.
{"formula": "Sc2ZrCo3", "space_group": "P-3m1", "property": "Bader charges", "method": {"name": "r²SCAN, with Bader's analysis of the density", "program": "our DFT code", "known_error": "In our tests on over 100 crystals, our DFT code's and VASP's mean charges of an element differed by 0.01 e in the median, and by about 0.3 e at most, in perchlorates, where our DFT code's match a calculation with all the electrons."}, "notes": ["Sites are numbered by element in the order of the structure's list, and are given only where an element's atoms differ by 0.05 e or more.", "A Bader charge is not an oxidation state: in a salt it's usually smaller, and in an alloy it also counts how the atoms share the space.", "Our own script averages the atoms' charges, and gives any maximum of the density on a bond between two like atoms of a non-metal or metalloid to those atoms.", "Electrons between the atoms, as in an electride, count as an atom's unless the density has a maximum there.", "The remaining notes are on the crystal's structure and ground state.", "r²SCAN can give a metal moments that are too large, or that the real one lacks, and can choose the wrong order."], "structure": {"cell": {"a": 4.471, "c": 10.955}, "sites": [["Sc", "1a", 0, 0, 0], ["Sc", "1b", 0, 0, 0.5], ["Sc", "2d", "1/3", "2/3", 0.1624], ["Zr", "2d", "1/3", "2/3", 0.6683], ["Co", "2c", 0, 0, 0.252], ["Co", "2d", "1/3", "2/3", 0.4161], ["Co", "2d", "1/3", "2/3", 0.9141]], "relaxed_in": "r²SCAN", "starting_structure": "a calculated one from the Alexandria database"}, "values": {"mean_charges_e": {"Sc": 1.45, "Zr": 1.32, "Co": -1.41}, "charges_of_unlike_sites_e": {"Co1": -1.38, "Co2": -1.37, "Co3": -1.47}, "mean_basin_volumes_Å3": {"Sc": 10.7, "Zr": 14.5, "Co": 19.6}}, "ground_state": {"method": "r²SCAN", "program": "our DFT code", "energy_above_hull_meV_per_atom": 0, "magnetic_order": "ferromagnetic"}, "run_times": {"this_property": ["Our DFT code, r²SCAN single point with Bader charges (12 atoms, 605 k-points, spin-polarised): 18 s on 16 vCPUs (AMD EPYC)."]}}